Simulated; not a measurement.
{"formula": "Sr2PdAu2", "space_group": "C2/m", "property": "Bader charges", "method": {"name": "r²SCAN, with Bader's analysis of the density", "program": "our DFT code", "known_error": "In our tests on over 100 crystals, our DFT code's and VASP's mean charges of an element differed by 0.01 e in the median, and by about 0.3 e at most, in perchlorates, where our DFT code's match a calculation with all the electrons."}, "notes": ["Sites are numbered by element in the order of the structure's list, and are given only where an element's atoms differ by 0.05 e or more.", "A Bader charge is not an oxidation state: in a salt it's usually smaller, and in an alloy it also counts how the atoms share the space.", "Our own script averages the atoms' charges, and gives any maximum of the density on a bond between two like atoms of a non-metal or metalloid to those atoms.", "Electrons between the atoms, as in an electride, count as an atom's unless the density has a maximum there.", "The values leave out spin–orbit coupling."], "structure": {"cell": {"a": 11.41, "b": 4.427, "c": 11.949, "beta": 118.08}, "sites": [["Sr", "4i", 0.0476, 0, 0.3591], ["Sr", "4i", 0.1968, 0, 0.1134], ["Pd", "4i", 0.2779, 0, 0.6864], ["Au", "4i", 0.3667, 0, 0.4176], ["Au", "4i", 0.4771, 0, 0.1095]], "relaxed_in": "r²SCAN", "starting_structure": "a calculated one from the Alexandria database"}, "values": {"mean_charges_e": {"Sr": 1.41, "Pd": -0.76, "Au": -1.03}, "charges_of_unlike_sites_e": {"Sr1": 1.43, "Sr2": 1.38, "Au1": -0.86, "Au2": -1.2}, "mean_basin_volumes_Å3": {"Sr": 20.0, "Pd": 26.7, "Au": 33.2}}, "ground_state": {"method": "r²SCAN", "program": "our DFT code", "energy_above_hull_meV_per_atom": 18, "magnetic_order": "none"}, "run_times": {"this_property": ["Our DFT code, r²SCAN single point with Bader charges (10 atoms, 400 k-points): 17 s on 16 vCPUs (AMD EPYC)."]}}